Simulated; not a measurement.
{"formula": "La2CuGeN", "space_group": "P2_1/m", "property": "optical response and colour of a metal", "method": {"name": "r²SCAN", "program": "dft", "known_error": "In our tests on 21 metals, its reflectance near 633 nm missed the measured one by 4 percentage points in the median, but by 19 to 28 in copper, TiN and AuAl₂, and in an earlier test by 38 in VN."}, "notes": ["The spectrum is that of independent particles, without local fields or spin–orbit coupling. The free electrons' damping isn't calculated, but taken as 0.1 eV. The transitions between bands are smeared by 0.1 eV, and their lifetimes, which would smooth peaks and dips, are left out.", "A reflectance is a flat surface's at normal incidence, and the colour is that of its mirror reflection in daylight. They and ε are means over polarisations. The film is free-standing and has that mean ε, and the sunlight is AM1.5G. The sphere is far smaller than the wavelength, and a value for a range is a mean over photon energy.", "r²SCAN puts the filled d bands of Cu too high, so any transitions from them begin too low, in a true metal by some tenths of an eV. r²SCAN misplaces the f levels of La, so the transitions from or to them are unreliable.", "The lowest plasmon is taken as the first energy at which ε₁ rises through zero with an ε₂ under 2, or under 5 if that zero is sharp. The strongest peak of energy loss can lie far higher. Over 8 eV ε₁ often grazes zero, so the plasmon can be many eV wide, and another zero could have counted. Its energy hasn't been tested against measurement."], "structure": {"cell": {"a": 6.688, "b": 4.014, "c": 8.346, "beta": 107.59}, "sites": [["La", "2e", 0.2021, 0.25, 0.3862], ["La", "2e", 0.2143, 0.25, 0.9618], ["Cu", "2e", 0.5405, 0.25, 0.753], ["Ge", "2e", 0.6769, 0.25, 0.304], ["N", "2e", 0.8469, 0.25, 0.8354]], "relaxed_in": "r²SCAN", "starting_structure": "a calculated one from the Alexandria database"}, "values": {"unscreened_plasma_energy_of_free_electrons_eV": 2.06, "least_unscreened_plasma_energy_over_polarisations_eV": 1.28, "polarisation_of_plasmon_and_onset": "in the direction in which the crystal conducts best", "lowest_plasmon_eV": 12.96, "interband_onset_eV": null, "reflectance_percent": {"450 nm": 36, "550 nm": 33, "633 nm": 35, "650 nm": 35}, "permittivity_at_633_nm": {"ε1": 6.3, "ε2": 9.9}, "interband_ε2": {"0.5 eV": 14, "0.75 eV": 14, "1 eV": 17, "1.25 eV": 14, "1.5 eV": 11, "2 eV": 10, "3 eV": 9.3, "5 eV": 8.6}, "colour_CIELAB": {"L*": 65, "a*": 3, "b*": -2, "C*": 4}, "sunlight_absorbed_by_an_opaque_piece_percent": 59, "daylight_through_a_10_nm_film_percent": 42, "width_of_hyperbolic_range_eV": 0.0, "absorption_of_a_small_sphere_in_water_um2_per_um3": {"400 to 700 nm": 15, "700 to 1350 nm": 7.6}, "mean_interband_ε2_from_800_to_2500_nm": 14}, "ground_state": {"method": "r²SCAN", "program": "dft", "energy_above_hull_meV_per_atom": 78, "magnetic_order": "none"}, "notes_on_the_results": {"notes": ["The free electrons' plasma energy is 2.06 eV (2.9 along b, 1.6 at 50° from c and 1.3 at 33° from a). The plasmon is given for light polarised in the direction in which the crystal conducts best. That polarisation's ε₁ first rises through zero at 1.77 eV, but with an ε₂ of 7.0 that is too damped to count as a plasmon. The lowest zero that is sharp, or has little loss, is the plasmon at 12.96 eV.", "Up to 8 eV, the mean ε₂ of the transitions between bands has a local peak of 17 at 1.0 eV. For light polarised in the direction in which the crystal conducts best, the ε₂ of the transitions between bands is already over 1 at 0.3 eV, the lowest energy that is looked at, so no onset is given. A clear window, in which it stays under 1 just above the plasmon, is looked for only where the plasmon lies under 5 eV.", "At 633 nm, by axis, ε is 2.6 + 5.9i along b, 7.5 + 11i at 35° from c and 8.9 + 13i at 18° from a. Depending on the polarisation, the reflectance runs from 27 to 41%, a contrast of 14 points.", "The absorption of a small sphere of it in water has no strong, clear peak between 0.5 and 5 eV, but rises to 43 μm² per μm³ by 5 eV. The sphere's plasmon needs ε₁ near −3.5 and a small ε₂.", "From 0.3 eV, the lowest energy that is looked at, to 1.76 eV, ε₁ is negative for one polarisation and positive for another, and that is the widest of several such stretches. But to count as hyperbolic it has to be larger in size than ε₂ in both, and no such range is 0.05 eV wide. Within that stretch it comes nearest at 0.44 eV, where ε is −35 + 47i along b and 7.8 + 9.5i at 27° from a."]}, "run_times": {"this_property": ["r²SCAN single point with independent-particle optics (10 atoms, 280 k-points, 140-point k-mesh for the optics, 171 bands, k·p interpolation between the k-points): 51 s on 16 vCPUs (Intel Xeon)."]}}